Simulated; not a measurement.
{"formula": "SrNiN3", "space_group": "C2/m", "property": "dielectric response", "method": {"name": "r²SCAN perturbation theory, at 0 K", "program": "dft", "known_error": "In our tests against measurements, in r²SCAN, electronic permittivities over 5, in transition metals' compounds, were typically 16% too high (12 crystals), and static ones under 20 in those compounds were 13% off (10, mostly measured at room temperature)."}, "notes": ["In our tests on crystals that have gaps under 1.5 eV and no Pb or Bi, the electronic permittivity was up to 40% off.", "The indices and the reflectance, at normal incidence, hold well below the gap and above the vibrations, and the polarisability is by Clausius and Mossotti's relation. A single permittivity is a mean over directions, and the single index and the reflectance follow from the mean electronic permittivity. The principal indices are listed lowest first, and the birefringence is their spread.", "Tensors have x along a and y in the plane of a and b, and a Born tensor is that of the atom at its site's listed position, with a row for each direction of the field. An element's sites are numbered in the structure's order.", "The listed frequencies are harmonic, at Γ and transverse, with each degenerate set given once. Stability away from Γ wasn't calculated."], "caution": "Some of these results are doubtful; see the notes after them.", "values": {"static_permittivity": 10.9, "electronic_permittivity": 6.85, "ionic_permittivity": 4.04, "refractive_index": 2.62, "principal_refractive_indices": [2.078, 2.386, 3.246], "birefringence": 1.169, "reflectance_below_the_gap": 0.2, "electronic_polarisability_Å3_per_formula_unit": 13.4, "static_permittivity_tensor": [[10.3, 0, 0.7], [0, 8.04, 0], [0.7, 0, 14.4]], "electronic_permittivity_tensor": [[5.7, 0, 0.24], [0, 4.32, 0], [0.24, 0, 10.5]], "born_charges_e": [{"site": "Sr", "mean": 2.6, "tensor": [[2.9, 0, 0.16], [0, 2.58, 0], [0.12, 0, 2.31]]}, {"site": "Ni", "mean": -0.69, "tensor": [[0.23, 0, -0.21], [0, -0.47, 0], [-0.29, 0, -1.81]]}, {"site": "N1", "mean": -2.54, "tensor": [[-0.79, 0, -1.24], [0, -0.59, 0], [-1.01, 0, -6.25]]}, {"site": "N2", "mean": -1.82, "tensor": [[-2.98, 0, -0.01], [0, -1.53, 0], [0.31, 0, -0.95]]}, {"site": "N3", "mean": 2.46, "tensor": [[0.65, 0, 1.3], [0, 0.01, 0], [0.87, 0, 6.7]]}], "infrared_active_frequencies_cm-1": [103, 115, 145, 151, 187, 369, 454, 487, 505, 623, 631, 1902], "permittivity_that_each_adds": [0.58, 0.35, 0.39, 0.9, 0.77, 0.28, 0.0, 0.19, 0.07, 0.0, 0.17, 0.34], "other_optical_frequencies_cm-1": [87, 107, 107, 149, 154, 167, 172, 290, 299, 344, 453, 512, 617, 726, 2011], "highest_polar_longitudinal_frequency_cm-1": 1995}, "structure": {"cell": {"a": 11.387, "b": 4.079, "c": 7.509, "beta": 103.59}, "sites": [["Sr", "4i", 0.1753, 0, 0.3049], ["Ni", "4i", 0.4617, 0, 0.3515], ["N", "4i", 0.3531, 0, 0.9717], ["N", "4i", 0.375, 0, 0.5314], ["N", "4i", 0.3955, 0, 0.1268]], "relaxed_in": "r²SCAN", "starting_structure": "a calculated one from the Alexandria database"}, "ground_state": {"method": "r²SCAN", "program": "dft", "energy_above_hull_meV_per_atom": 58, "magnetic_order": "none"}, "notes_on_the_results": {"notes": ["The k-mesh may be coarse for the vibrations. It wasn't refined further, since a small error in their forces would change the static permittivity by under 4%.", "The least direct gap is only 0.59 eV in r²SCAN, whose gaps are usually too narrow, so the electronic permittivity and the figures that grow with it may be too large. In our tests r²SCAN's ε∞ was 7% above measurement in GaAs, but 29% in Cu₂O, whose band edge has d states.", "Of the 4.04 that the ions add to the mean permittivity, 0.90 comes from the vibration at 151 cm⁻¹ (kinetic energy 52% Sr, 32% Ni and 16% N), 0.77 from that at 187 cm⁻¹ (47% Ni, 39% Sr and 14% N) and 0.58 from that at 103 cm⁻¹ (86% N and 13% Sr). The polar vibrations' mean frequency, weighted by what each adds and taken over inverse squares, is 157 cm⁻¹.", "The lowest optical vibration's kinetic energy is 63% Ni and 37% N, and the highest one's 100% N.", "The structure's symmetry forbids piezoelectricity.", "The remaining notes are on the crystal's structure and ground state.", "At its size, the gap in r²SCAN is typically 20 to 40% too narrow, by our tests, and can be under half the real one."]}, "run_times": {"this_property": ["r²SCAN DFPT Γ-point phonons, permittivity and Born charges with their ground state (10 atoms, 225 k-points, further k-points of its own for the field's response): 36 s on 16 vCPUs (AMD EPYC)."]}}